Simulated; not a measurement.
{"formula": "Bi2Se3", "space_group": "R-3m", "property": "Seebeck coefficient against doping and temperature", "of": {"carriers": "holes"}, "method": {"name": "Boltzmann equation at a constant relaxation time, on HSE06's bands with spin–orbit coupling, as our own script fitted them to its levels and r²SCAN's", "program": "The DFT code and BoltzTraP2 26.3.1", "known_error": "In our tests on five undoped semimetals at 300 K, it had the wrong sign in two, and missed the measured coefficients by 8 to 79 μV/K, while it gave another, Fe₂VAl, a false gap of about 1 eV. In our tests on 16 doped crystals with gaps under 1 eV in r²SCAN, it missed 66 measured coefficients by 20 μV/K in the median, and nine in ten by under 70. Our checks add no k-points between the lines that a note describes, so a value can occasionally be off by several times what they show, above all where many bands cross near an edge, as in a supercell."}, "notes": ["The undoped values hang on the gap, and the coefficient above all on the assumption that electrons and holes have the same relaxation time.", "Each mass is that of one parabolic band with as many holes and the same conductivity or Seebeck coefficient. Those are of the holes alone, and count the undoped crystal's own among them.", "The values without an axis are for grains of all orientations side by side.", "While one sign of carrier conducts, the coefficient depends on how the relaxation time changes with energy, and not on its length. The second set of values has scattering in proportion to the density of states, which in doped crystals missed measurements by more, nearly always falling short, and sometimes had the wrong sign.", "Doping only moves the Fermi level in the static crystal's bands, which is crude at 10²¹ per cm³. Phonon drag and polarons are left out, and whether the crystal can be so doped or so heated isn't calculated.", "The remaining notes are on the crystal's structure and ground state.", "Without spin–orbit coupling, the gap in r²SCAN+rVV10 of a compound of Pb, Bi or Po can be far wider than the real one, as it is in PbTe and Bi₂Te₃.", "With spin–orbit coupling a gap in r²SCAN+rVV10 is usually too narrow, so it needn't be nearer the real one than the gap without."], "caution": "Some of these results are doubtful; see the notes after them.", "values": {"net_doping_per_cm3": [1e+18, 1e+19, 1e+20, 1e+21], "seebeck_coefficient_microvolt_per_K": {"300 K": [228, 145, 130, 39], "600 K": [-3, 265, 211, 86], "900 K": [-28, 93, 262, 132]}, "seebeck_coefficient_with_scattering_by_density_of_states_microvolt_per_K": {"300 K": [95, 15, -8, 16], "600 K": [-103, -8, 8, 22], "900 K": [-89, -90, -11, 24]}, "seebeck_coefficient_by_axis_microvolt_per_K": {"a": {"300 K": [227, 147, 126, 36], "600 K": [-25, 254, 205, 81], "900 K": [-55, 60, 252, 126]}, "c": {"300 K": [235, 139, 152, 49], "600 K": [144, 316, 238, 103], "900 K": [190, 286, 300, 152]}}, "conductivity_over_relaxation_time_1e18_per_ohm_m_s": {"300 K": [0.15, 1.0, 6.9, 48], "600 K": [0.51, 0.86, 6.2, 44], "900 K": [1.7, 1.6, 5.5, 41]}, "conductivity_over_relaxation_time_by_axis_1e18_per_ohm_m_s": {"a": {"300 K": [0.19, 1.2, 8.6, 55], "600 K": [0.66, 1.1, 7.5, 50], "900 K": [2.2, 2.1, 6.4, 46]}, "c": {"300 K": [0.081, 0.52, 3.4, 34], "600 K": [0.19, 0.45, 3.6, 33], "900 K": [0.57, 0.7, 3.5, 31]}}, "undoped_seebeck_coefficient_microvolt_per_K": {"300 K": -90, "600 K": -64, "900 K": -40}, "undoped_seebeck_coefficient_with_scattering_by_density_of_states_microvolt_per_K": {"300 K": -126, "600 K": -108, "900 K": -88}, "undoped_seebeck_coefficient_by_axis_microvolt_per_K": {"a": {"300 K": -105, "600 K": -82, "900 K": -67}, "c": {"300 K": 3, "600 K": 78, "900 K": 176}}, "undoped_conductivity_over_relaxation_time_1e18_per_ohm_m_s": {"300 K": 0.065, "600 K": 0.54, "900 K": 1.7}, "undoped_conductivity_over_relaxation_time_by_axis_1e18_per_ohm_m_s": {"a": {"300 K": 0.084, "600 K": 0.71, "900 K": 2.3}, "c": {"300 K": 0.026, "600 K": 0.19, "900 K": 0.56}}, "undoped_carriers_of_each_sign_per_cm3": {"300 K": 1.4e+17, "600 K": 1.9e+18, "900 K": 8.4e+18}, "fermi_level_below_the_valence_band_top_eV": {"300 K": [0.0, 0.09, 0.2, 0.37], "600 K": [-0.07, 0.01, 0.15, 0.36], "900 K": [-0.11, -0.07, 0.09, 0.33]}, "conductivity_mass_in_electron_masses": {"300 K": [0.19, 0.28, 0.41, 0.59], "600 K": [0.35, 0.37, 0.45, 0.63], "900 K": [0.49, 0.49, 0.53, 0.69]}, "seebeck_mass_in_electron_masses": {"300 K": [0.16, 0.27, 1.1, 1.3], "600 K": [0.57, 0.66, 1.1, 1.5], "900 K": [1.1, 1.1, 1.3, 1.7]}, "highest_power_factor_over_relaxation_time_1e10_W_per_m_K2_s": {"300 K": 17, "600 K": 39, "900 K": 71}, "doping_at_that_power_factor_per_cm3": {"300 K": 3e+20, "600 K": 4e+20, "900 K": 1e+21}, "seebeck_coefficient_at_that_power_factor_microvolt_per_K": {"300 K": 99, "600 K": 136, "900 K": 132}, "with_a_coefficient_of_at_least_100_microvolt_per_K": {"highest_power_factor_over_relaxation_time_1e10_W_per_m_K2_s": {"300 K": 17}, "doping_at_that_power_factor_per_cm3": {"300 K": 3e+20}, "seebeck_coefficient_at_that_power_factor_microvolt_per_K": {"300 K": 100}}, "gap_of_these_bands_eV": 0.09}, "structure": {"cell": {"a": 4.144, "c": 29.347}, "sites": [["Bi", "6c", 0, 0, 0.3992], ["Se", "3a", 0, 0, 0], ["Se", "6c", 0, 0, 0.2145]], "relaxed_in": "r²SCAN+rVV10", "starting_structure": "a measured one from the Crystallography Open Database"}, "ground_state": {"method": "r²SCAN+rVV10", "program": "dft", "energy_above_hull_meV_per_atom": 0, "magnetic_order": "none"}, "notes_on_the_results": {"notes": ["The bands are r²SCAN's, corrected by a fit to HSE06's own levels at 52 k-points. Near the edges the fit misses a point that is left out of it by about 12 meV, on average.", "The bands have a gap of 0.09 eV, against a gap of 0.02 eV in r²SCAN with spin–orbit coupling. A narrow gap or an overlap can change much with the method, and these results with it.", "Within 0.3 eV of their top, the valence bands have maxima at Γ (one valley).", "The sums count the calculated bands' states within 1.2 eV of the band edges, with BoltzTraP2's limit on the Fermi function's argument (fd._FD_XMAX) set to 60. For the second set, our script finds the mean squared velocity at each energy in bins of 0.005 meV, on up to eight randomly shifted k-meshes.", "BoltzTraP2 interpolated the bands from 926 k-points that symmetry leaves distinct, and misses further points near the edges by about 1 meV. The crystal's lattice planes lie up to 9.8 Å apart, so each k-point near a band edge was put on a line of 16 across the zone, at right angles to those planes. As a check, the sums were repeated with lines of half as many, and with a Fourier series that is smoother from one line to the next, and on a coarser mesh of the interpolated bands, each time with other random shifts. That changes the given tables of Seebeck coefficients and conductivities by 3% or less, with a coefficient's size taken as at least 86 μV/K and at most 500.", "The undoped crystal's own electrons and holes change the coefficient by 10 μV/K or more up to 10¹⁸ per cm³ at 300 K, up to 10¹⁹ at 600 K and up to 10²⁰ at 900 K, and the second set's often at heavier doping and lower temperature too. Those values, of which some even have their sign reversed, hang on the gap, and on giving electrons and holes the same relaxation time.", "The highest power factor is sought among the dopings of 10¹⁷ to 10²¹ per cm³ that give the coefficient the carriers' own sign, and leave the Fermi level within 0.5 eV of the gap. At 900 K it is still rising at one of those limits. At 300 K its coefficient is under 100 μV/K in size, so the carriers' own conduction of heat would leave a poor thermoelectric."]}, "run_times": {"this_property": ["r²SCAN single point, 2 runs (5 atoms): 3 s (100 k-points) and 5 s (338 k-points) on 4 vCPUs (Intel Xeon).", "r²SCAN single point with band energies, 2 runs (5 atoms, 200 k-points): 5 s (bands at 7 k-points) and 8 s (bands at 104 k-points) on 4 vCPUs (Intel Xeon).", "r²SCAN+SOC single point with band energies, 7 runs (5 atoms, 121 k-points): from 21 s (bands at 42 k-points) to 51 s (bands at 155 k-points) on 16 vCPUs, summing to 5.0 min.", "r²SCAN+SOC single point with band energies, 3 runs (5 atoms, 121 k-points): from 32 s (bands at 8 k-points) to 53 s (bands at 25 k-points) on 4 vCPUs (AMD EPYC), summing to 2.0 min.", "Gaussian-process model of a hybrid's correction to the bands, 4 runs: 1 to 2 s each on 4 vCPUs (AMD EPYC), summing to 5 s.", "HSE06+SOC single point with band energies, 3 runs (5 atoms, 49 k-points, light settings): from 2.7 min (bands at 13 k-points) to 5.6 min (bands at 18 k-points) on 16 vCPUs (AMD EPYC), summing to 11 min.", "BoltzTraP2, band interpolation and Boltzmann transport, 4 runs (5 atoms, 4 bands): from 28 s to 66 s (both of those: 926 irreducible k-points) on 4 vCPUs (AMD EPYC), summing to 3.1 min.", "BoltzTraP2, band interpolation and search for valleys (5 atoms, 4 bands, 159 irreducible k-points): 11 s on 4 vCPUs (AMD EPYC).", "Together these used 4.7 vCPU-hours."]}}